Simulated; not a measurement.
{"material": "V₃Sb on InAlP₂(110)", "family": "metallic compounds on III–V and II–VI semiconductors", "design": {"semiconductor": "InAlP2", "face": "(110)", "contact": "V3Sb"}, "name": "V₃Sb on InAlP₂(110)", "semiconductor": "InAlP2", "semiconductor_face": "(110)", "contact": "V3Sb", "contact_structure": "relaxed from COD 1538993", "contact_space_group": "Pm-3n", "spin": "none, so any magnetic order is left out", "terminating_element": null, "segregated_element": null, "method": "Periodic cells of alternating semiconductor and contact, each with two interfaces and its own orientation of the contact, which takes the strain. The learned potential PET-MAD chose each cell's endings and arrangement. Our DFT code then relaxed all but the semiconductor's middle in r²SCAN (PAW, 480 eV). A barrier joins r²SCAN's Fermi level to the bulk's HSE06 band edges through the electrostatic potential in that middle, with spin–orbit coupling in the valence edge. It and the interface energy are means of the cell's two interfaces. The interface energy is against the bulk semiconductor and the strained contact, whose strain energy is the learned potential's, at the chemical potentials given, which are in the middle of any range that is left free, and against the pure element for any added atoms. That with no reservoir has each cell at the potentials that favour it least, of those that the two crystals allow with the difference between the two mixed elements held as given. A relaxation has settled once its forces are under 0.12 eV/Å and the next step promises under 0.03 eV, or once they are under 0.35 eV/Å and two steps have gained under 0.03 eV.", "check_against_measurements": {"summary": "This method failed its comparison with measurements on such contacts. Against 47 published barriers of cleanly laid contacts on III–V crystals, nearly all pure metals and two on an antimony-covered face, it was 0.30 eV off (root mean square), and 0.19 eV too low on average. The difference between two contacts on one crystal was 0.22 eV off, which is worse than the 0.17 eV of predicting none, though the difference between two semiconductors under one metal did beat that. These compounds, the ordered alloys and interface energies are unchecked. So these values are this method's, and aren't known to be a real contact's.", "properties": {}}, "notes": ["every interface is clean and at 0 K; the search lets the outer 3 to 4 Å of each crystal mix, which for a reactive metal can take up most or all of the contact, as that may be only 11 Å thick", "the search is short and can miss the lowest arrangement, and the barriers have no image lowering or band bending", "the k-mesh is shifted to leave out the zone's centre, so states at a band's very edge aren't sampled; a negative barrier means that the Fermi level lies in the band, and its size is rough", "VASP supplied the band edges' small steps from the k-mesh to the true extrema, and the spin–orbit shift", "the two mixed elements' chemical potentials differ as the energies of formation of InP and AlP do, or as nearly as the contact allows", "InAlP₂ is an ordered crystal, which stands for the alloy with equal parts"], "caution": "Some of these results are doubtful; see the notes after them.", "electron_barrier_eV": 0.84, "hole_barrier_eV": 1.39, "hse06_band_gap_eV": 2.23, "interface_energy_J_per_m2": 1.02, "interface_energy_with_no_reservoir_J_per_m2": 1.28, "values_are": "means over the cells", "cells_without_a_result": 0, "barrier_standard_error_eV": 0.14, "barrier_standard_error_is": "from the 0.14 eV by which such a contact's cells usually scatter", "chemical_potentials_against_the_elements_eV": {"In": -0.36, "Al": -1.1, "P": -0.36, "V": -0.19, "Sb": -0.56}, "cells": [{"contact_face": "(110)", "contact_strains_percent": [0.5, 0.2], "area_angstrom2": 68.5, "formula": "Al18In19P40Sb13V45", "electron_barrier_eV": 0.84, "hole_barrier_eV": 1.39, "interface_energy_J_per_m2": 1.02, "rough_electron_barriers_at_the_semiconductors_upper_and_lower_faces_from_the_field_in_its_middle_eV": [0.96, 0.72], "k_mesh": [4, 4, 1], "largest_force_eV_per_angstrom": 0.082, "relaxation_settled": true, "thickest_mixed_layer_angstrom": 2.1, "contact_atoms": 58, "contact_atoms_over_3.6_angstrom_from_the_semiconductors": 33, "structure_from_the_learned_potential": {"lattice_angstrom": [[4.012, 5.692, 0.0], [-8.024, 5.692, 0.0], [-3.413, 2.174, 37.67]], "species": ["Sb", "Sb", "Sb", "Sb", "V", "V", "V", "V", "V", "V", "V", "V", "V", "P", "V", "In", "In", "P", "P", "P", "Sb", "Al", "P", "P", "Al", "Al", "In", "In", "In", "P", "P", "P", "Al", "P", "Al", "P", "Al", "P", "In", "In", "In", "P", "P", "P", "Al", "P", "Al", "P", "Al", "P", "In", "In", "In", "P", "P", "P", "Al", "P", "Al", "P", "Al", "P", "In", "In", "In", "P", "P", "P", "Al", "P", "Al", "P", "Al", "P", "P", "P", "P", "In", "In", "In", "Al", "Al", "P", "Al", "P", "P", "P", "P", "In", "In", "P", "P", "V", "V", "V", "V", "V", "V", "V", "V", "V", "V", "V", "Sb", "Sb", "Sb", "Sb", "V", "V", "V", "V", "V", "V", "V", "V", "V", "V", "V", "V", "Sb", "Sb", "Sb", "Sb", "V", "V", "V", "V", "V", "V", "V", "V", "V", "V", "V", "V"], "cartesian_positions_angstrom": [[2.072, 7.164, -15.392], [-6.069, 8.542, -15.403], [-2.03, 5.723, -15.358], [-1.984, 9.919, -15.352], [-4.573, 6.369, -14.706], [-3.47, 3.647, -14.31], [-7.511, 6.363, -14.321], [-0.503, 3.64, -14.277], [-0.026, 6.499, -13.821], [-3.981, 9.143, -13.76], [2.0, 4.993, -13.684], [-1.798, 7.991, -13.246], [-5.676, 5.276, -12.796], [-3.969, 7.095, -12.639], [-2.436, 5.255, -12.637], [-1.84, 2.03, -12.393], [1.53, 2.479, -12.312], [-4.067, 10.838, -12.231], [-0.004, 4.839, -12.187], [-4.202, 3.669, -11.973], [-1.879, 7.079, -10.476], [-4.114, 5.511, -10.215], [-6.023, 6.992, -10.048], [2.111, 7.05, -9.939], [0.238, 5.627, -9.946], [-3.991, 11.436, -9.924], [-2.014, 8.535, -8.04], [-5.991, 8.516, -8.009], [-2.041, 2.908, -7.986], [-4.041, 4.429, -8.059], [-4.01, 10.067, -8.001], [0.028, 4.36, -7.979], [-4.012, 5.692, -6.018], [-2.006, 6.986, -6.018], [-8.024, 5.692, -6.018], [-6.018, 6.986, -6.018], [0.0, 5.692, -6.018], [2.006, 6.986, -6.018], [-2.006, 8.538, -4.012], [2.006, 2.846, -4.012], [-2.006, 2.846, -4.012], [-4.012, 4.398, -4.012], [-4.012, 10.09, -4.012], [0.0, 4.398, -4.012], [-4.012, 5.692, -2.006], [-2.006, 6.986, -2.006], [-8.024, 5.692, -2.006], [-6.018, 6.986, -2.006], [0.0, 5.692, -2.006], [2.006, 6.986, -2.006], [-2.006, 8.538, 0.0], [2.006, 2.846, 0.0], [-2.006, 2.846, 0.0], [-4.012, 4.398, 0.0], [-4.012, 10.09, 0.0], [0.0, 4.398, 0.0], [-4.012, 5.692, 2.006], [-2.006, 6.986, 2.006], [-8.024, 5.692, 2.006], [-6.018, 6.986, 2.006], [0.0, 5.692, 2.006], [2.006, 6.986, 2.006], [-2.006, 8.538, 4.012], [2.006, 2.846, 4.012], [-2.006, 2.846, 4.012], [-4.012, 4.398, 4.012], [-4.012, 10.09, 4.012], [0.0, 4.398, 4.012], [-4.012, 5.692, 6.018], [-2.006, 6.986, 6.018], [-8.024, 5.692, 6.018], [-6.018, 6.986, 6.018], [0.0, 5.692, 6.018], [2.006, 6.986, 6.018], [-0.114, 4.321, 7.913], [-3.967, 4.31, 7.96], [-3.956, 10.141, 8.076], [-6.004, 8.662, 7.956], [-1.997, 8.499, 8.132], [-2.025, 2.686, 8.125], [-4.025, 5.788, 9.773], [-0.274, 5.561, 9.897], [-5.929, 7.145, 9.912], [-7.887, 5.79, 10.077], [1.853, 6.621, 10.071], [-2.082, 7.123, 10.4], [-0.903, 3.868, 11.451], [-4.43, 4.657, 11.788], [0.723, 7.901, 11.936], [-4.706, 7.751, 12.19], [-3.414, 10.76, 12.32], [1.007, 3.594, 12.486], [-1.97, 8.684, 12.622], [-1.334, 5.891, 12.776], [2.318, 5.714, 12.812], [-1.228, 3.04, 13.658], [0.648, 1.457, 13.682], [-5.516, 5.613, 13.767], [-3.37, 4.327, 13.809], [-2.91, 7.139, 14.382], [0.1, 7.143, 14.445], [-3.979, 10.009, 14.488], [1.139, 4.442, 14.639], [2.634, 6.528, 15.394], [-1.442, 9.215, 15.383], [-5.412, 7.862, 15.415], [-1.382, 5.077, 15.434], [-3.929, 5.701, 16.24], [0.111, 2.919, 16.271], [-2.913, 2.914, 16.25], [-6.935, 5.69, 16.222], [-1.409, 7.175, 17.145], [2.617, 4.343, 17.117], [0.629, 5.757, 17.124], [-3.415, 8.582, 17.144], [-4.909, 4.314, 17.987], [-0.893, 1.48, 17.997], [-1.917, 4.321, 18.008], [-5.916, 7.164, 18.008], [-3.411, 6.459, 18.86], [0.605, 3.61, 18.84], [0.602, 7.874, 18.856], [-3.399, 10.72, 18.863], [-1.909, 8.584, 19.723], [2.109, 5.745, 19.707], [-0.892, 5.748, 19.71], [-4.905, 8.596, 19.717], [-3.41, 4.322, 20.546], [0.603, 1.471, 20.572], [-1.404, 2.871, 20.581], [-5.409, 5.77, 20.593], [-2.938, 7.176, 21.515], [1.094, 4.356, 21.387], [0.122, 7.17, 21.487], [-3.872, 10.014, 21.502]]}, "structure_relaxed_in_r2scan": {"lattice_angstrom": [[4.012, 5.692, 0.0], [-8.024, 5.692, 0.0], [-3.418, 2.19, 37.651]], "species": ["Sb", "Sb", "Sb", "Sb", "V", "V", "V", "V", "V", "V", "V", "V", "V", "P", "V", "In", "In", "P", "P", "P", "Sb", "Al", "P", "P", "Al", "Al", "In", "In", "In", "P", "P", "P", "Al", "P", "Al", "P", "Al", "P", "In", "In", "In", "P", "P", "P", "Al", "P", "Al", "P", "Al", "P", "In", "In", "In", "P", "P", "P", "Al", "P", "Al", "P", "Al", "P", "In", "In", "In", "P", "P", "P", "Al", "P", "Al", "P", "Al", "P", "P", "P", "P", "In", "In", "In", "Al", "Al", "P", "Al", "P", "P", "P", "P", "In", "In", "P", "P", "V", "V", "V", "V", "V", "V", "V", "V", "V", "V", "V", "Sb", "Sb", "Sb", "Sb", "V", "V", "V", "V", "V", "V", "V", "V", "V", "V", "V", "V", "Sb", "Sb", "Sb", "Sb", "V", "V", "V", "V", "V", "V", "V", "V", "V", "V", "V", "V"], "cartesian_positions_angstrom": [[2.068, 7.173, -15.395], [-6.067, 8.53, -15.389], [-2.006, 5.746, -15.372], [-1.981, 9.939, -15.33], [-4.531, 6.355, -14.645], [-3.462, 3.68, -14.301], [-7.518, 6.382, -14.351], [-0.54, 3.643, -14.281], [-0.019, 6.495, -13.775], [-3.982, 9.137, -13.74], [1.987, 5.002, -13.697], [-1.824, 7.914, -13.255], [-5.688, 5.328, -12.747], [-4.031, 7.124, -12.591], [-2.412, 5.302, -12.641], [-1.826, 2.041, -12.399], [1.486, 2.494, -12.318], [-4.074, 10.883, -12.258], [-0.0, 4.806, -12.171], [-4.214, 3.674, -11.947], [-1.897, 7.087, -10.462], [-4.135, 5.495, -10.221], [-6.064, 6.966, -10.059], [2.095, 7.062, -9.952], [0.234, 5.635, -9.951], [-4.028, 11.429, -9.92], [-2.018, 8.55, -8.029], [-6.004, 8.495, -8.024], [-2.039, 2.906, -7.989], [-4.04, 4.435, -8.049], [-4.03, 10.057, -7.999], [0.028, 4.361, -7.982], [-4.012, 5.692, -6.018], [-2.006, 6.986, -6.018], [-8.024, 5.692, -6.018], [-6.018, 6.986, -6.018], [0.0, 5.692, -6.018], [2.006, 6.986, -6.018], [-2.006, 8.538, -4.012], [2.006, 2.846, -4.012], [-2.006, 2.846, -4.012], [-4.012, 4.398, -4.012], [-4.012, 10.09, -4.012], [0.0, 4.398, -4.012], [-4.012, 5.692, -2.006], [-2.006, 6.986, -2.006], [-8.024, 5.692, -2.006], [-6.018, 6.986, -2.006], [0.0, 5.692, -2.006], [2.006, 6.986, -2.006], [-2.006, 8.538, 0.0], [2.006, 2.846, 0.0], [-2.006, 2.846, 0.0], [-4.012, 4.398, 0.0], [-4.012, 10.09, 0.0], [0.0, 4.398, 0.0], [-4.012, 5.692, 2.006], [-2.006, 6.986, 2.006], [-8.024, 5.692, 2.006], [-6.018, 6.986, 2.006], [0.0, 5.692, 2.006], [2.006, 6.986, 2.006], [-2.006, 8.538, 4.012], [2.006, 2.846, 4.012], [-2.006, 2.846, 4.012], [-4.012, 4.398, 4.012], [-4.012, 10.09, 4.012], [0.0, 4.398, 4.012], [-4.012, 5.692, 6.018], [-2.006, 6.986, 6.018], [-8.024, 5.692, 6.018], [-6.018, 6.986, 6.018], [0.0, 5.692, 6.018], [2.006, 6.986, 6.018], [-0.097, 4.302, 7.916], [-3.96, 4.326, 7.968], [-3.929, 10.156, 8.071], [-5.967, 8.664, 7.952], [-1.982, 8.495, 8.144], [-2.03, 2.689, 8.123], [-4.006, 5.783, 9.806], [-0.272, 5.535, 9.902], [-5.89, 7.174, 9.926], [-7.863, 5.818, 10.072], [1.853, 6.606, 10.03], [-2.053, 7.12, 10.39], [-1.09, 3.913, 11.483], [-4.499, 4.594, 11.763], [0.744, 7.896, 11.926], [-4.781, 7.875, 12.216], [-3.453, 10.847, 12.321], [0.866, 3.689, 12.475], [-1.987, 8.609, 12.602], [-1.164, 5.943, 12.806], [2.256, 5.706, 12.86], [-1.28, 3.052, 13.697], [0.629, 1.501, 13.697], [-5.522, 5.66, 13.752], [-3.367, 4.346, 13.775], [-2.908, 7.146, 14.345], [0.106, 7.184, 14.456], [-4.001, 10.027, 14.466], [1.122, 4.497, 14.628], [2.63, 6.558, 15.415], [-1.474, 9.243, 15.362], [-5.421, 7.892, 15.428], [-1.401, 5.11, 15.455], [-3.965, 5.705, 16.24], [0.103, 2.933, 16.286], [-2.935, 2.965, 16.259], [-6.935, 5.741, 16.205], [-1.407, 7.221, 17.143], [2.614, 4.368, 17.112], [0.621, 5.797, 17.12], [-3.419, 8.608, 17.14], [-4.886, 4.349, 17.962], [-0.882, 1.528, 17.996], [-1.928, 4.324, 18.016], [-5.927, 7.177, 18.011], [-3.418, 6.478, 18.847], [0.61, 3.649, 18.84], [0.597, 7.89, 18.872], [-3.398, 10.749, 18.844], [-1.937, 8.592, 19.719], [2.112, 5.756, 19.728], [-0.902, 5.781, 19.707], [-4.893, 8.646, 19.708], [-3.412, 4.348, 20.551], [0.61, 1.501, 20.566], [-1.396, 2.92, 20.57], [-5.418, 5.794, 20.585], [-2.911, 7.201, 21.488], [1.088, 4.406, 21.389], [0.1, 7.172, 21.505], [-3.862, 10.04, 21.488]]}}], "notes_on_the_results": {"notes": ["in cell 1 the two interfaces together are rich in the semiconductor's anions, as the search could choose among a face's endings and add atoms; a real contact with fewer to draw on could have another barrier", "in its cell the two crystals have mixed, so the interface isn't abrupt: the barrier there is that of the mixed layer found, and not of the contact's own crystal and face, and the interface energy includes the heat of that reaction, as far as this thin cell and short search let it go", "the search could add or remove atoms at the chemical potentials given, as if from a reservoir, and the interface energy includes what that gained; had the two crystals been their only source, with pure elements left over or the alloy's proportions shifted, the same cells would give 1.28 J/m², or less if those elements reacted in turn"]}, "run_times": ["structure search with the learned potential PET-MAD (135 atoms): 998 s on 16 vCPUs (AMD EPYC).", "r²SCAN relaxation in our DFT code (135 atoms): 198 s on 16 vCPUs (AMD EPYC).", "r²SCAN single point in our DFT code (135 atoms): 1,068 s on 16 vCPUs (Intel Xeon)."]}